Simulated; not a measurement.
{"property": "migration barrier, by several methods", "host": "BAs", "host_structure": "zinc-blende", "defect": "interstitial Co", "charge": 0, "unpaired_electrons": 1, "definition": "The highest point of the lowest path that was found on which the guest can travel without end in at least one direction, counted from the defect's lowest form (a form is a relaxed local minimum), at a fixed charge and spin. As for diffusion in equilibrium, the path needn't pass through that form, though a guest that starts there has to get out of it first. The guest may take a host atom's site while that atom stays beside it (within 3.3 Å for the lowest form, unless the path has a lower one, and about 4.7 Å on the way, or 0.3 Å more in the larger cell). It leaves out the energy to form the defect, and any trapping at others. That path is r²SCAN's, for travel in all three dimensions. A rough first look in r²SCAN tried the charges +3, +2, +1 and 0, and set aside +3 and +2, for which it had no lowest form that held its carriers. This one was taken as the lowest of the rest over part of the gap. It needn't be the stable one at a given Fermi level.", "in_every_method": "The structures are r²SCAN's, in fixed supercells on the host's r²SCAN lattice, and the other methods' values are at those. A method shares the doubts of those that it builds on. There is no zero-point, thermal or spin–orbit term, and the two functionals have no added dispersion term. The number of unpaired electrons is held.", "check_against_measurements": "Only the two functionals were set against measurements of anything like this defect. The search can miss a lower form or path, which no later method would mend, and a measured barrier can include trapping or be along a harder direction.", "methods": [{"method": "r²SCAN", "program": "dft", "how": "Plane-wave PAW DFT, on the host's r²SCAN lattice, with the supercell fixed and all atoms free. Forms were relaxed from many starts and joined by climbing-image elastic bands, in r²SCAN at 420 eV, in 64 sites with 2×2×2 k-points. The search then went on from its low forms and hops in 216 sites with one mean-value k-point. In all it took 38 relaxations and 13 bands in r²SCAN. r²SCAN's barrier is from single points on the deciding structures, at 520 eV with 2×2×2 k-points. Those runs were made earlier, and aren't among the times below.", "known_error": "It missed 10 loosely measured barriers of interstitials, most in nitrides, by 0.43 eV on average (at worst 1.15 too low).", "barrier_eV": 1.44}, {"method": "HSE06", "program": "dft", "how": "r²SCAN's value, plus the change from r²SCAN to HSE06 in self-consistent single points, in 64 sites at 520 eV with 2×2×2 k-points.", "known_error": "With its own structures it did about as well as r²SCAN on those.", "barrier_eV": 1.39}, {"method": "RPA+ on r²SCAN's orbitals", "program": "dft", "how": "r²SCAN's value, plus the change from r²SCAN to exact exchange with random-phase correlation and a local short-range correction, evaluated once on r²SCAN's orbitals. That is for the whole cell of 64 sites at 500 eV, without the cores' correlation, at the one k-point (½, ½, 0).", "known_error": "It wasn't checked on this sort of defect, and was no nearer than r²SCAN to other guests' measured barriers. Another k-point moved its change by up to 0.24 eV in a test with a small gap, and by 0.03 or less in four others.", "barrier_eV": 1.46, "each_run_with_its_scf": ["17.0 minutes on 32 vCPUs, with 23 GiB", "17.9 minutes on 32 vCPUs, with 23 GiB"]}, {"method": "RPA+ on HSE06's orbitals", "program": "dft", "how": "HSE06's value, plus the change from HSE06 to exact exchange with random-phase correlation and a local short-range correction, evaluated once on HSE06's orbitals. That is for the whole cell of 64 sites at 500 eV, without the cores' correlation, at the one k-point (½, ½, 0).", "known_error": "It wasn't checked on this sort of defect, and was no nearer than r²SCAN to other guests' measured barriers. Other k-points moved its change by up to 0.05 eV in five hops in Si and Ge.", "barrier_eV": 1.46, "each_run_with_its_scf": ["23.9 minutes on 32 vCPUs, with 28 GiB", "25.0 minutes on 32 vCPUs, with 28 GiB"]}, {"method": "CCSD(T) embedded in RPA+", "program": "dft", "how": "The value in RPA+ on HSE06's orbitals, plus the change when coupled cluster with singles, doubles and perturbative triples replaces it for a region around the defect, in the same cell and at the same k-point. It keeps about 8 to 11 virtual natural orbitals for each occupied one, with an MP2 correction for more. The rest of the crystal stays in RPA+.", "known_error": "It wasn't checked on this sort of defect, and was no nearer than r²SCAN to other guests' measured barriers. A larger region or more virtual orbitals moved it by up to 0.03 eV in five simple closed-shell hops.", "why_null": "It wasn't run, since a region of whole shells, with all the nearest neighbours of the atoms that change, would have over about 33 occupied orbitals, the limit that was set for these machines' memory.", "barrier_eV": null}], "structures": {"about": "r²SCAN's places in the smaller cell, in Å, of the atoms near the change, at the minimum and then at the saddle, where like atoms are paired by nearness. The saddle needn't lie beside the minimum, so the arrows needn't show a single hop, and an atom's periodic image may be nearer to the guest than the place that is shown.", "unit_cell_ang": [[4.784, 0.0, 0.0], [0.0, 4.784, 0.0], [0.0, 0.0, 4.784]], "supercell_ang": [[0.0, 0.0, 9.568], [9.568, 0.0, 0.0], [0.0, 9.568, 0.0]], "atoms": ["Co 0.00 0.00 0.00 → -0.80 0.93 0.81", "B -1.22 1.21 -1.22 → -1.20 1.20 -1.22", "B 1.24 1.20 1.22 → 1.23 1.20 1.21", "As 0.01 2.44 0.00 → 0.12 2.60 -0.11", "B -1.21 -1.25 1.21 → -1.22 -1.24 1.23", "B 1.23 -1.24 -1.21 → 1.20 -1.20 -1.19", "As -2.45 -0.02 0.00 → -2.55 -0.09 -0.05", "As 0.01 -0.02 2.46 → 0.06 -0.09 2.56", "As 0.01 -0.02 -2.46 → 0.00 -0.01 -2.39", "As 2.47 -0.02 0.00 → 2.40 -0.01 0.01", "As 0.01 -2.48 0.00 → 0.00 -2.40 0.01", "As -2.38 2.37 2.39 → -2.36 2.33 2.37", "B -1.20 3.58 1.21 → -1.16 3.60 1.17", "B -3.59 1.19 1.21 → -3.64 1.15 1.20", "B -1.20 1.19 3.60 → -1.18 1.15 3.65"]}, "run_times": ["r²SCAN single point, in the DFT code, 2 runs (65 atoms): 44 to 51 s each on 16 vCPUs (AMD EPYC).", "HSE06 single point, in the DFT code, 2 runs (65 atoms): 305 to 320 s each on 16 vCPUs (AMD EPYC).", "RPA+ single point on r²SCAN's orbitals, in the DFT code, 2 runs (65 atoms): 1,019 to 1,073 s each on 32 vCPUs (AMD EPYC).", "RPA+ single point on HSE06's orbitals, in the DFT code, 2 runs (65 atoms): 1,438 to 1,504 s each on 32 vCPUs (AMD EPYC)."]}